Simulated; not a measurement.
{"conductor": "Cu2Al3 (D513)", "space_group": "P-3m1 (164)", "shape": "a free-standing wire along [0001]", "atoms_in_the_bare_cut's_repeat": "Al3Cu2", "nominal_diameter_nm_at_r²SCAN's_lattice": 0.43, "series": ["The wires of Cu2Al3 (D513) along [0001]"], "about": "The ballistic conductance counts the channels that are open along the current, with the atoms at rest. It's the most that this perfect periodic structure could pass, with ideal contacts, and isn't a resistivity: a real line conducts far less once it's longer than a mean free path, and roughness can scatter its surface's states most.", "method": "Plane-wave PAW DFT in VASP, in r²SCAN, PBEsol and RPBE, at 450 eV, with the datasets Al and Cu, about 11 Å of vacuum and no dipole correction. The structure is r²SCAN's, and in PBEsol and RPBE it's scaled evenly to that method's own bulk volume, without being relaxed again. The self-consistent run, which gives the work function, has a Gaussian smearing of 0.06 eV, and k-points that span 60 Å or more. In its fixed potential we took the bands and their slopes at 58 k-points in r²SCAN, on a mesh that is 6 times as fine near the Fermi level. Our own script then continued each level linearly across its cell of that mesh, found the chemical potential at 300 K, and averaged the number of open channels over the electrons' energies. The bulk's values are calculated likewise, along the same direction. The nominal diameter and cross-section are those of a cylinder that holds the conductor's atoms at the bulk's mean volume for an atom. The excess energy is at 0 K, over as much of the bulk crystal as its atoms make. 1 fΩ m² is 10⁻¹⁵ Ω m², and one quantum is 77.5 µS.", "structure_found_by": "Of the round cuts of about this diameter through the crystal, we took the one that breaks the fewest bonds for its girth and keeps near the formula, by a count of bonds and not by DFT. It keeps r²SCAN's bulk lattice along its axis, in the shortest repeat. PBEsol relaxed all its atoms, both as cut and from a shaken start with no symmetry. The shaken one ended no lower, to within 4 meV, so r²SCAN then relaxed the other. Longer repeats and other packings weren't searched, so it needn't be the lowest form, and a real wire might reconstruct or break up. r²SCAN's relaxation has 0.1 eV of smearing, and k-points that span 80 Å or more. With those it also tried a start with parallel moments and one with mixed signs. No moment of 0.1 μB stayed that lowers the cell by 3 meV, so the final runs start with no spin. r²SCAN was also searched again with its final run's settings, from parallel and mixed moments, and the lowest settled state is taken if it's over 3 meV lower, in that method alone and with no further relaxation.", "tests": "Our sums gave free electrons' exact conductance within 1% in one, two and three dimensions, but they can miscount at a node or a small gap, usually upwards, unless the mesh there is very fine. Several metals' bulk conductances are within about 1% of those that a second code, our DFT code, gave by another method, and CoSi's and CuAl2's within 3%. A finer mesh moved most tested bulks' by at most about 1%. In six wires, of Cu, Ru, Mo, NiAl, CoSi and NbAs, a cutoff of 600 eV, 5 Å more vacuum or denser k-points in the self-consistent run moved r²SCAN's conductance by at most 1.3%, its excess energy by 0.2% and its work function by 0.09 eV (2%). Two other settings matter more. ", "lab_check": "The conductance hasn't been checked against measurements. The work functions missed our check, on 24 clean faces of ten elements, in films of 1.5 nm or more, against Derry, Kern and Worth's recommended values (as arXiv:1902.07811 quotes them). On average r²SCAN's were 0.28 eV (5.9%) off, PBEsol's 0.20 eV (4.2%) and RPBE's 0.41 eV (8.7%), mostly too low, where our mark was 5%. Their changes between faces were 38 to 43% off, against a mark of 35%, though about 89% had the right sign.", "results": {"r²SCAN": {"ballistic_conductance_along": {"[0001]": {"in_quanta_of_2e2_over_h": 1.99, "per_area_of_the_cross_section_per_fOhm_m2": 1.06, "the_bulk's_per_fOhm_m2": 0.532, "over_the_bulk's": 1.99, "quanta_with_the_chemical_potential_shifted_by_eV": {"-0.2": 1.0, "-0.1": 1.6, "+0.1": 1.99, "+0.2": 1.68}, "conductivity_over_the_bulk's_if_all_states_had_one_lifetime": 1.09}}, "density_of_states_at_the_chemical_potential_per_eV_and_atom_of_the_conductor": 0.625, "the_bulk's_density_of_states": 0.19, "work_function_eV": 4.06, "excess_energy_eV_per_atom": 1.298, "excess_energy_per_nominal_surface_J_m2": 1.54}, "PBEsol": {"lengths_scaled_by": 1.0001, "ballistic_conductance_along": {"[0001]": {"in_quanta_of_2e2_over_h": 1.98, "per_area_of_the_cross_section_per_fOhm_m2": 1.05, "the_bulk's_per_fOhm_m2": 0.572, "over_the_bulk's": 1.84, "quanta_with_the_chemical_potential_shifted_by_eV": {"-0.2": 1.02, "-0.1": 1.49, "+0.1": 1.98, "+0.2": 1.57}, "conductivity_over_the_bulk's_if_all_states_had_one_lifetime": 1.04}}, "density_of_states_at_the_chemical_potential_per_eV_and_atom_of_the_conductor": 0.666, "the_bulk's_density_of_states": 0.234, "work_function_eV": 4.03, "excess_energy_eV_per_atom": 1.321, "excess_energy_per_nominal_surface_J_m2": 1.57}, "RPBE": {"lengths_scaled_by": 1.0197, "ballistic_conductance_along": {"[0001]": {"in_quanta_of_2e2_over_h": 1.97, "per_area_of_the_cross_section_per_fOhm_m2": 1.01, "the_bulk's_per_fOhm_m2": 0.614, "over_the_bulk's": 1.64, "quanta_with_the_chemical_potential_shifted_by_eV": {"-0.2": 0.973, "-0.1": 1.37, "+0.1": 1.97, "+0.2": 1.31}, "conductivity_over_the_bulk's_if_all_states_had_one_lifetime": 0.866}}, "density_of_states_at_the_chemical_potential_per_eV_and_atom_of_the_conductor": 0.743, "the_bulk's_density_of_states": 0.274, "work_function_eV": 3.91, "excess_energy_eV_per_atom": 1.014, "excess_energy_per_nominal_surface_J_m2": 1.16}}, "agreement_on_the_conductance_per_area": {"[0001]": {"range_across_methods_as_percent_of_their_mean": 5, "it_is": "above the bulk's in every method"}}, "inside_the_wire": {"about": "In r²SCAN. The shares of the conductance along [0001] weigh each state by its projections on the atoms' spheres, which favour d orbitals.", "a_bond_joins_atoms_of_the_ideal_cut_within_A": 3.0, "percent_of_the_bulk's_bonds_lost": 57, "mean_change_in_a_bond's_length_percent": -3.4, "widest_distance_across_between_nuclei_A": 2.3, "percent_of_atoms_that_lost_a_bond": 100, "percent_of_the_conductance_on_those": 100}, "structure_in_r²SCAN": {"repeat_A": [[4.9895, 0.0, 0.0]], "currents'_directions": {"[0001]": [1.0, 0.0, 0.0]}, "atoms_A": [["Al", -0.002, 4.292, 4.95], ["Al", 3.219, 4.398, 6.96], ["Cu", 0.756, 4.353, 7.179], ["Al", 1.771, 2.5, 5.859], ["Cu", 4.234, 2.332, 6.012]]}, "run_times": ["r²SCAN relaxation of a bulk crystal, in VASP, 2 runs (5 atoms): 97 to 263 s each on 16 vCPUs (AMD EPYC).", "r²SCAN bands of a bulk crystal, in VASP (5 atoms): 396 s on 32 vCPUs (AMD EPYC).", "PBEsol relaxation of a bulk crystal, in VASP, 2 runs (5 atoms): 46 to 96 s each on 16 vCPUs (AMD EPYC).", "PBEsol bands of a bulk crystal, in VASP (5 atoms): 164 s on 32 vCPUs (AMD EPYC).", "RPBE relaxation of a bulk crystal, in VASP, 2 runs (5 atoms): 24 to 106 s each on 16 vCPUs (Intel Xeon).", "RPBE bands of a bulk crystal, in VASP (5 atoms): 156 s on 32 vCPUs (AMD EPYC).", "PBEsol relaxation of a wire, in VASP, 2 runs (5 atoms): 45 to 59 s each on 16 vCPUs (AMD EPYC, Intel Xeon).", "r²SCAN relaxation of a wire, in VASP (5 atoms): 274 s on 16 vCPUs (Intel Xeon).", "r²SCAN single point of a wire, in VASP, 4 runs (5 atoms): 87 to 240 s each on 16 vCPUs (AMD EPYC, Intel Xeon).", "r²SCAN bands of a wire, in VASP (5 atoms): 472 s on 16 vCPUs (AMD EPYC).", "r²SCAN single point of a bulk crystal, in VASP (5 atoms): 93 s on 16 vCPUs (AMD EPYC).", "PBEsol bands of a wire, in VASP (5 atoms): 151 s on 16 vCPUs (Intel Xeon).", "PBEsol single point of a bulk crystal, in VASP (5 atoms): 25 s on 16 vCPUs (AMD EPYC).", "RPBE bands of a wire, in VASP (5 atoms): 153 s on 16 vCPUs (AMD EPYC).", "RPBE single point of a bulk crystal, in VASP (5 atoms): 41 s on 16 vCPUs (Intel Xeon)."]}